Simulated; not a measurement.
{"formula": "Li5ReO6", "space_group": "C2/m", "property": "point defect", "of": {"defect": "S on O's site", "site": ["O", "4i", 0.2717, 0, 0.7266]}, "method": {"name": "HSE06 supercell at one k-point, with the atoms held where r²SCAN left them after a search in PBEsol, and corrected for its size", "program": "VASP 6.6.1, with our DFT code for the band gap and the permittivities, and pydefect 0.10.1 for the correction"}, "notes": ["An electron that might trap itself beside it wasn't sought.", "The remaining notes are on the crystal's structure and ground state.", "The gap in r²SCAN is typically 20 to 30% too narrow, by our tests."], "caution": "Some of these results are doubtful; see the notes after them.", "structure": {"cell": {"a": 5.029, "b": 8.676, "c": 4.997, "beta": 110.03}, "sites": [["Li", "2a", 0, 0, 0], ["Li", "4g", 0, 0.3233, 0], ["Li", "4h", 0, 0.1663, 0.5], ["Re", "2d", 0, 0.5, 0.5], ["O", "4i", 0.2717, 0, 0.7266], ["O", "8j", 0.2304, 0.3468, 0.734]], "relaxed_in": "r²SCAN", "starting_structure": "a measured one from the Crystallography Open Database"}, "values": {"stable_charges": null, "transition_levels": null}, "ground_state": {"method": "r²SCAN", "program": "our DFT code", "energy_above_hull_meV_per_atom": 0, "magnetic_order": "none"}, "notes_on_the_results": {"notes": ["Charges from +4 to −2 were calculated, in a supercell of 96 atoms whose images lie 10.0 Å apart. There, at one mean-value k-point, away from Γ, VASP relaxed 24 defect structures with PBEsol, and then, with r²SCAN, the best at each charge that the defect held. A relaxation stops, often at its first step in the second functional, once it is predicted to gain under 4 meV more in the first or 8 meV in the second, and that gain is counted. One that runs out of steps may have up to 50 meV left. The size correction (after Kumagai and Oba) uses a static permittivity of 18 to 25 by axis. Of two sites it is on the one that is lowest at a charge of 0, by 0.21 eV in PBEsol. Its other charges were started only there, and on another site its levels may differ.", "VASP then ran HSE06 on seven of the defect's structures and on the perfect cell, with the atoms held. Those are the states that were stable in r²SCAN or might become so, and the hybrid hasn't tested any other charge. The valence-band top is the perfect cell's highest level, moved by r²SCAN's step from its k-point to the true top, and the gap of 3.6 eV is HSE06's by our DFT code. These values leave out spin–orbit coupling, which narrows the ground state's gap by 0.08 eV.", "Its levels in HSE06 aren't settled, since not every run finished soundly.", "Counting from the valence-band top, the study from r²SCAN's energies, in the same gap, has (+4/+2) at 2.14 eV; (+2/0) at 2.33 eV.", "These further numbers aren't settled. By HSE06's own states, at +4, +3, +2, +1, 0 and −1, (+4/+2) lies 1.32 eV below the conduction-band bottom, (+2/0) lies 1.12 eV below the conduction-band bottom and (0/−1) lies 0.05 eV below the conduction-band bottom."], "on_the_method": {"known_error": "This sort of defect wasn't checked systematically, but donors' levels deeper than 0.1 eV were 0.3 eV from measured ones on average, and anion vacancies' 0.5 eV."}}, "run_times": {"this_property": ["Our DFT code, r²SCAN single point (12 atoms, 100 k-points): 5 s on 4 vCPUs (AMD EPYC).", "Our DFT code, HSE06 single point with band energies (12 atoms, 100 k-points, bands at 6 k-points): 57 s on 16 vCPUs (Intel Xeon).", "Our DFT code, r²SCAN single point with band energies (12 atoms, 6×6×6 k-mesh, bands at 4 k-points): 5 s on 4 vCPUs (AMD EPYC).", "Our DFT code, r²SCAN DFPT Γ-point phonons, permittivity and Born charges with their ground state (12 atoms, 135 k-points, further k-points of its own for the field's response): 17 s on 16 vCPUs (AMD EPYC).", "pydefect, finite-size charge corrections, 31 runs: 2 to 3 s each on 4 vCPUs (AMD EPYC), summing to 72 s.", "Its runs, timed or not, include those on the perfect crystal, and the semilocal search for the defect's structures."]}}